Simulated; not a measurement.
{"formula": "La4GeP2", "space_group": "Cmcm", "property": "magnetic moments under pressure", "method": {"name": "r²SCAN+rVV10, from cells of slightly less and more volume with the shape and atoms relaxed, at 0 K", "program": "dft", "known_error": "In our tests of r²SCAN on three strongly magnetic metals, the net moment's fall with pressure was within 12% of the measured one in two of them, but three times too small in YFe₂, and in 29 crystals whose d ln m/d ln V was 1 or more, another meta-GGA found no magnetic order in half, and typically differed by a factor of two in the rest."}, "caution": "The crystal's structure or ground state is in some doubt; see the notes after the results.", "values": {"log_moment_slope_with_log_volume": 1.3, "hydrostatic_bulk_modulus_GPa": 59.6}, "structure": {"cell": {"a": 4.279, "b": 13.794, "c": 14.202}, "sites": [["La", "4a", 0, 0, 0], ["La", "4c", 0, 0.4496, 0.25], ["La", "8f", 0, 0.2738, 0.6229], ["Ge", "4c", 0, 0.1073, 0.25], ["P", "8f", 0, 0.3625, 0.0609]], "relaxed_in": "r²SCAN+rVV10", "starting_structure": "a calculated one from the Alexandria database"}, "ground_state": {"method": "r²SCAN+rVV10", "program": "dft", "energy_above_hull_meV_per_atom": 37, "magnetic_order": "ferromagnetic", "kind_of_order_is_decided_in_this_method": false}, "notes_on_the_results": {"notes": ["With 2% less and more volume (steps of 0.02 in ln V), and the shape and atoms relaxed, in the same magnetic order, the pressure changes by +1.23 and −1.16 GPa, which is a bulk modulus of 59.6 GPa. Each 1% of volume changes a by 0.29%, b by 0.29% and c by 0.42%.", "The integral of the spin density's size, which is 0.13 μB per atom, changes by −2.81% when squeezed and by +2.39% when stretched, so d ln m/d ln V is 1.30. The net moment changes by −0.025 and +0.022 μB per formula unit.", "The remaining notes are on the crystal's structure and ground state.", "The magnetic order is undecided, since a rougher run with opposed spins, which are slight within the atomic spheres, ended near or below parallel spins and wasn't followed up. DFT often gives a metal weak moments that the real one lacks, so this one's may not be real."]}, "run_times": {"this_property": ["r²SCAN+rVV10 relaxation in a fixed cell, 6 runs (14 atoms, 240 k-points, spin-polarised): from 55 s (3 steps) to 87 s (4 steps) on 16 vCPUs (AMD EPYC), summing to 7.0 min."]}}